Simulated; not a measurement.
{"formula": "Ba2H3F", "space_group": "Pmc2_1", "property": "Bader charges", "method": {"name": "r²SCAN, with Bader's analysis of the density", "program": "our DFT code", "known_error": "In our tests on over 100 crystals, our DFT code's and VASP's mean charges of an element differed by 0.01 e in the median, and by about 0.3 e at most, in perchlorates, where our DFT code's match a calculation with all the electrons."}, "notes": ["Sites are numbered by element in the order of the structure's list, and are given only where an element's atoms differ by 0.05 e or more.", "A Bader charge is not an oxidation state: in a salt it's usually smaller, and in an alloy it also counts how the atoms share the space.", "Our own script averages the atoms' charges, and gives any maximum of the density on a bond between two like atoms of a non-metal or metalloid to those atoms.", "The remaining notes are on the crystal's structure and ground state.", "The gap in r²SCAN is typically 20 to 30% too narrow, by our tests."], "structure": {"cell": {"a": 4.058, "b": 7.889, "c": 6.715}, "sites": [["Ba", "2a", 0, 0.1286, 0], ["Ba", "2b", 0.5, 0.3647, 0.4908], ["H", "2a", 0, 0.1828, 0.3846], ["H", "2a", 0, 0.4256, 0.7796], ["H", "2b", 0.5, 0.318, 0.1013], ["F", "2b", 0.5, 0.0768, 0.7117]], "relaxed_in": "r²SCAN", "starting_structure": "a calculated one from the Alexandria database"}, "values": {"mean_charges_e": {"Ba": 1.5, "H": -0.71, "F": -0.87}, "charges_of_unlike_sites_e": {"Ba1": 1.53, "Ba2": 1.46}, "mean_basin_volumes_Å3": {"Ba": 26.1, "H": 12.9, "F": 16.4}}, "ground_state": {"method": "r²SCAN", "program": "our DFT code", "energy_above_hull_meV_per_atom": 19, "magnetic_order": "none"}, "run_times": {"this_property": ["Our DFT code, r²SCAN single point with Bader charges (12 atoms, 200 k-points): 15 s on 4 vCPUs (Intel Xeon)."]}}